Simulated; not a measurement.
{"formula": "SrZnF4", "space_group": "I4_1/a", "property": "relaxed structure and formation energy", "method": {"name": "r²SCAN", "program": "dft", "known_error": "On oxides and halides in our tests, it missed measured formation enthalpies by 0.07 eV per atom and volumes by 1% on average. Its competing phases and elements may have used any of our builds. Put on one zero, their energies agreed within 0.13 meV per atom in nine of ten, but about one magnetic run in fifty ended in another state."}, "notes": ["A learned potential took the relaxation's first steps, and DFT finished it. No distortion of lower symmetry was looked for, except any that an order of spins or orbitals brings, so the crystal may be unstable against one.", "The hull is built from a list of measured and predicted phases of these elements, in the same method. Most of those were relaxed by a learned potential and then loosely by DFT, which in a few left the potential's cell as it was.", "The formation energy is relative to fcc Sr (ferromagnetic in r²SCAN, unlike the real metal; the moments lower that metal by about 8 meV per Sr atom), hcp Zn and F₂ molecules.", "The gap of a halide in r²SCAN is typically 25 to 35% too narrow, by our tests."], "values": {"formation_energy_eV_per_atom": -3.399, "energy_above_hull_meV_per_atom": 17, "cohesive_energy_eV_per_atom": 4.53, "band_gap_eV": 5.91, "gap_is_direct": true, "least_direct_gap_eV": 5.91, "density_g_per_cm3": 4.41, "volume_Å3_per_atom": 14.38, "magnetic_order": "none", "dimensions_of_bonding": 3, "is_polar": false, "nearest_neighbours_Å": {"Zn–F": 1.92, "Sr–F": 2.48}, "neighbours": {"Sr": "8 F (4 at 2.48 and 4 at 2.50 Å) [SrF₈ triangular dodecahedron]", "Zn": "4 F at 1.92 Å [ZnF₄ tetrahedron, angles 105 to 118°]", "F": "1 Zn at 1.92 Å and 2 Sr at 2.48 and 2.50 Å"}, "shortest_distances_of_other_pairs_Å": {"Sr–Zn": 3.85, "Sr–Sr": 3.98, "Zn–Zn": 3.98}, "lowest_mixture_of_other_formulas": [{"formula": "SrF2", "space_group": "Fm-3m", "share_of_atoms": 0.5, "formation_energy_eV_per_atom": -4.24, "structure_is_from": "the Materials Project"}, {"formula": "ZnF2", "space_group": "P4_2/mnm", "share_of_atoms": 0.5, "formation_energy_eV_per_atom": -2.591, "structure_is_from": "the Materials Project"}], "energy_above_that_mixture_meV_per_atom": 17}, "measured": ["Measured at an unlisted temperature: a = 5.448 Å and c = 11.657 Å (Naturwissenschaften 52, 538, 1965; COD 1529059). The relaxed volume is 0.3% smaller. In the measured cell, the relaxed fractional coordinates put every atom within 0.14 Å of its measured place. One Zn atom's 4 nearest F in the measured crystal lie at a mean of 1.80 Å, and in the relaxed one the same atoms lie at a mean of 1.92 Å. Either the calculation or the measurement may be at fault, since published coordinates are often much less sure than the cell.", "Measured: volume 14.42 Å³/atom (diffraction)."], "structure": {"origin_choice": 2, "cell": {"a": 5.445, "c": 11.635}, "sites": [["Sr", "4a", 0, 0.25, 0.125], ["Zn", "4b", 0, 0.25, 0.625], ["F", "16f", 0.1638, -0.0036, 0.7103]], "relaxed_in": "r²SCAN", "before_relaxation": {"source": "a measured one from the Crystallography Open Database", "space_group": "I4_1/a", "origin_choice": 2, "cell": {"a": 5.448, "c": 11.657}, "sites": [["Sr", "4a", 0, 0.25, 0.125], ["Zn", "4b", 0, 0.25, 0.625], ["F", "16f", 0.145, 0.01, 0.707]]}}, "notes_on_the_results": {"notes": ["Through its 8 F, Sr shares edges with 4 Sr, and corners with 8 Zn. Through its 4 F, Zn shares corners with 8 Sr.", "Another structure of this formula, one built by analogy with a form of BaZnF₄, in space group Cmc2_1, lies 2 meV per atom below the crystal, which counts as a tie, and its volume is about 5% smaller.", "The relaxed crystal is itself among the listed phases, one from the Materials Project, and the Materials Project or the COD lists a sample in its space group.", "No moments survive from a start with parallel spins.", "The band gap is direct, at Γ."]}, "run_times": {"relaxation_and_ground_state": ["r²SCAN single point, 2 runs (12 atoms): 10 s (75 k-points, spin-polarised) and 12 s (245 k-points) on 4 vCPUs (AMD EPYC).", "r²SCAN relaxation (12 atoms, 75 k-points, 3 steps): 7 s on 4 vCPUs (AMD EPYC).", "r²SCAN single point with band energies, 2 runs (12 atoms, 75 k-points): 7 s (bands at 3 k-points) and 9 s (bands at 49 k-points) on 4 vCPUs (AMD EPYC).", "Together these used 3.0 vCPU-minutes."]}}